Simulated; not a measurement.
{"material": "amorphous SiO₂/largely crystalline HfO₂ with an oxide layer of 75% Yb and 25% Ta", "family": "dipole layers between amorphous silica and largely crystalline hafnia", "design": {"dopant": "Yb", "codopant": "Ta", "share": 25}, "added_cations_1e14_per_cm2": {"Ta": 1.81, "Yb": 5.44}, "method": "Learned potentials made this structure. NEP89 quenched the two films, and PET-MAD relaxed them, and then, with every mass set to 25 u, melted the middle of the stack at 5000 K, held it at 3200 K for 4.5 ps, cooled it to 1400 K in 9 ps and then to 100 K, and relaxed it. r²SCAN in VASP at 420 eV (PAW, Γ point, dipole correction) then relaxed it for up to 12 steps, towards 0.12 eV/Å. Atoms tagged 0 stayed where the potentials put them, and those tagged 2 moved as one body. A threshold shift is the vacuum step of a blank, which is the same stack with a layer of HfO₂, less this stack's. The learned potential is poor for open 4f shells, so it melted Lu in place of Yb, and only the DFT relaxation tells the two apart. There Yb is trivalent, with its 4f electrons held in the core, so their levels are left out of the gap. Our DFT code has no PAW file of Eu, Gd or Yb with 4f in the core, so VASP calculated these cells. The undoped ones are our DFT code's.", "check_against_measurements": "This method missed its check: for six elements, differences between mean shifts were 0.32 V off, where 0.25 was allowed and predicting no change gives 0.44. That supports a large change's direction, and not its size. The other quantities are unchecked. No measured shift was compared for Yb.", "limits": "There is no silicon channel, gate metal or fixed charge, and the layer was put at the interface by hand. The potentials have no explicit long-range electrostatics. PET-MAD's energies favour large dipoles more than r²SCAN's do, so it probably exaggerates differences between layers. The slab's free faces can set its gap. The melt's height is fixed by an assumed volume for each oxide, which the added thickness mostly repeats.", "note": "This is one small glass. Its step scatters from glass to glass by 0.6 to 1.2 V, depending on the layer, so only the mean of many is a prediction. A state's shares are of its weight inside VASP's PAW spheres, and another division would give other shares.", "zero_of_the_shifts": "The blank only adds HfO₂ to HfO₂, which should shift nothing, yet its vacuum step lies 0.26 ± 0.05 V from that of the stack with no layer, for an unknown cause. So the zero of these shifts is unsure by about that much, and those from the blank were mostly more negative than the measured ones.", "threshold_shift_of_all_cells_V": {"mean": 0.003, "standard_error": 0.075, "cells": 128, "mean_from_the_stack_with_no_layer": 0.268}, "r2SCAN": {"vacuum_step_hafnia_less_silica_eV": -1.877, "slab_gap_eV": 3.533, "highest_filled_state_shares": {"Si": 0.01, "O": 0.93, "Hf": 0.0, "Yb": 0.06, "Ta": 0.0}, "lowest_empty_state_shares": {"Si": 0.01, "O": 0.13, "Hf": 0.24, "Yb": 0.02, "Ta": 0.6}, "threshold_shift_V": 0.397, "largest_force_left_eV_per_angstrom": 0.397, "dopants": {"Ta": {"effective_coordination_number": 4.64, "oxygen_bond_angstrom": 1.92, "share_of_its_oxygens_on_Si": 0.4, "share_of_its_oxygens_on_Hf": 0.6}, "Yb": {"effective_coordination_number": 5.13, "oxygen_bond_angstrom": 2.171, "share_of_its_oxygens_on_Si": 0.44, "share_of_its_oxygens_on_Hf": 0.48}}, "Si_O_Si_bridges": 40, "oxygens_on_one_Si": 15, "O_O_bonds": 0}, "structure_from_the_learned_potentials": {"cell_angstrom": [10.5, 10.5, 29.0], "elements": "Si O Si O O O O O O Si O O Si O O O Si O O O Si O O O Si O O O O O Si O Si Si Si Si Si Si O O O O O Si Si O O O Si O O Si O Si Si O O Si O Si O O O O Si O O O O O Si O O Hf O O O O O O O O Hf Hf O Hf O O Hf O O O O O O O O O Hf Hf Hf Hf Hf Hf Hf O Hf O O O O O Hf Hf Hf Hf O O O Hf O O O Hf O O O Hf O O O O O Hf Hf O O O O Hf O Hf O O Yb O Ta O O O O Yb Yb O Yb Yb Ta O Yb O O O O O O O", "tags": "0010100110000100011111110000010100001110001101101101011001100100011011102112212211121121212121122212121112211112112122112222112222121221121212211111111111111111111111", "positions_angstrom": [[4.132, 8.754, 5.862], [2.688, 8.373, 5.16], [0.865, 5.767, 11.112], [7.721, 10.191, 6.223], [10.198, 6.752, 11.622], [3.812, 10.216, 6.469], [1.936, 1.716, 5.98], [3.706, 3.265, 9.89], [4.707, 7.013, 12.522], [5.612, 3.394, 6.573], [0.353, 2.418, 8.07], [10.269, 0.332, 6.576], [8.254, 7.881, 8.397], [9.432, 2.655, 10.251], [8.756, 3.938, 7.832], [3.432, 5.638, 8.28], [9.342, 2.672, 8.663], [1.466, 1.981, 10.439], [2.418, 10.195, 12.771], [6.348, 3.378, 10.688], [3.856, 0.162, 12.222], [4.894, 5.404, 10.364], [2.402, 5.887, 11.958], [0.546, 4.244, 11.361], [0.407, 1.832, 6.531], [3.043, 1.366, 8.249], [9.001, 9.326, 8.38], [4.945, 4.82, 6.15], [0.233, 7.231, 5.481], [0.051, 1.944, 12.677], [9.237, 6.753, 5.92], [1.267, 6.162, 9.619], [8.638, 3.799, 6.205], [2.546, 6.866, 8.905], [3.883, 5.871, 6.725], [1.753, 7.31, 6.007], [1.183, 7.23, 15.667], [7.254, 4.084, 11.872], [2.242, 0.546, 15.883], [9.83, 2.774, 5.704], [2.514, 5.866, 5.83], [5.71, 3.415, 8.178], [4.348, 1.241, 13.44], [2.315, 5.589, 13.663], [7.04, 8.724, 6.004], [8.082, 2.936, 12.587], [7.759, 10.192, 18.327], [8.46, 1.379, 8.185], [5.179, 3.891, 9.71], [3.736, 0.847, 10.758], [4.424, 7.41, 6.75], [8.533, 6.786, 11.421], [5.634, 8.903, 5.199], [4.06, 6.498, 11.214], [0.229, 2.66, 11.248], [9.16, 6.843, 7.543], [8.917, 5.226, 5.492], [2.943, 1.843, 9.804], [8.136, 7.49, 9.966], [3.354, 1.25, 6.681], [6.888, 8.104, 7.525], [7.868, 7.476, 12.735], [7.098, 3.296, 5.908], [4.581, 2.198, 6.169], [8.854, 0.055, 7.335], [6.416, 4.89, 12.987], [5.051, 9.646, 12.0], [1.863, 7.658, 7.627], [6.746, 0.132, 14.066], [4.453, 8.799, 14.926], [5.531, 1.11, 14.55], [8.114, 7.74, 5.257], [9.17, 1.477, 23.786], [7.01, 1.668, 18.186], [8.218, 3.305, 18.127], [6.362, 1.474, 23.836], [9.171, 4.979, 23.784], [0.223, 4.908, 19.99], [1.432, 3.226, 22.024], [3.927, 8.475, 23.787], [8.072, 8.383, 20.129], [0.05, 1.518, 19.239], [1.44, 8.515, 18.527], [10.466, 10.224, 23.413], [0.288, 3.722, 17.668], [4.028, 2.97, 19.62], [3.922, 1.482, 23.782], [3.117, 4.891, 20.041], [7.799, 1.476, 22.313], [8.079, 1.57, 20.073], [3.963, 6.725, 21.827], [0.041, 8.644, 19.986], [9.177, 8.478, 23.787], [5.651, 3.443, 18.436], [8.239, 6.65, 17.974], [3.919, 4.979, 23.788], [6.36, 4.975, 23.837], [3.956, 3.233, 21.827], [6.98, 4.981, 18.138], [5.216, 6.726, 23.413], [9.321, 10.239, 19.655], [2.55, 4.977, 22.311], [9.515, 3.276, 19.67], [9.382, 6.76, 19.725], [4.122, 6.935, 19.811], [6.682, 3.226, 22.024], [10.468, 6.726, 23.408], [2.663, 3.033, 18.11], [10.127, 7.641, 15.638], [9.664, 10.439, 14.581], [0.34, 6.788, 18.343], [9.208, 3.225, 21.83], [1.601, 5.135, 18.507], [1.347, 1.543, 17.553], [7.798, 4.976, 22.313], [4.043, 10.179, 19.692], [9.21, 10.224, 21.829], [1.112, 4.977, 23.834], [4.949, 0.725, 16.05], [8.853, 9.905, 16.293], [1.111, 1.475, 23.84], [6.368, 8.478, 23.838], [6.685, 10.225, 22.021], [5.211, 3.226, 23.411], [8.091, 5.013, 20.102], [4.648, 9.167, 17.801], [6.686, 6.727, 22.026], [5.218, 10.224, 23.411], [1.435, 10.226, 22.025], [3.961, 10.223, 21.83], [10.36, 9.928, 17.717], [9.211, 6.728, 21.827], [2.924, 1.435, 20.272], [2.554, 8.477, 22.313], [2.548, 1.477, 22.314], [5.299, 1.171, 19.263], [5.685, 6.303, 18.845], [1.438, 6.728, 22.019], [9.066, 4.575, 15.378], [10.462, 3.225, 23.413], [2.467, 10.384, 18.277], [7.803, 8.476, 22.314], [1.118, 8.475, 23.836], [2.706, 8.532, 20.185], [1.089, 0.654, 13.991], [3.562, 4.893, 14.291], [3.694, 9.742, 16.252], [2.799, 6.815, 18.348], [8.025, 1.236, 16.405], [6.257, 2.534, 14.795], [5.286, 8.588, 20.102], [8.322, 1.687, 14.145], [5.509, 4.455, 14.679], [3.404, 7.528, 10.104], [6.656, 8.296, 18.377], [8.259, 6.655, 15.528], [0.273, 4.103, 15.663], [6.564, 5.45, 16.23], [5.993, 8.522, 13.326], [7.432, 8.507, 16.137], [1.041, 4.594, 13.977], [2.014, 8.391, 16.452], [1.867, 7.045, 14.216], [0.462, 2.223, 15.667], [8.171, 5.232, 11.162], [1.352, 5.67, 16.348]]}, "structure_after_r2SCAN": {"cell_angstrom": [10.5, 10.5, 29.0], "elements": "Si O Si O O O O O O Si O O Si O O O Si O O O Si O O O Si O O O O O Si O Si Si Si Si Si Si O O O O O Si Si O O O Si O O Si O Si Si O O Si O Si O O O O Si O O O O O Si O O Hf O O O O O O O O Hf Hf O Hf O O Hf O O O O O O O O O Hf Hf Hf Hf Hf Hf Hf O Hf O O O O O Hf Hf Hf Hf O O O Hf O O O Hf O O O Hf O O O O O Hf Hf O O O O Hf O Hf O O Yb O Ta O O O O Yb Yb O Yb Yb Ta O Yb O O O O O O O", "tags": "0010100110000100011111110000010100001110001101101101011001100100011011102112212211121121212121122212121112211112112122112222112222121221121212211111111111111111111111", "positions_angstrom": [[4.132, 8.754, 5.862], [2.688, 8.373, 5.16], [1.0, 5.618, 11.044], [7.721, 10.191, 6.223], [10.365, 6.613, 11.628], [3.812, 10.216, 6.469], [1.936, 1.716, 5.98], [3.764, 3.259, 9.948], [4.884, 6.862, 12.385], [5.612, 3.394, 6.573], [0.353, 2.418, 8.07], [10.269, 0.332, 6.576], [8.254, 7.881, 8.397], [9.498, 2.553, 10.24], [8.756, 3.938, 7.832], [3.432, 5.638, 8.28], [9.342, 2.672, 8.663], [1.578, 1.841, 10.455], [2.652, 9.972, 12.486], [6.362, 3.394, 10.8], [4.095, -0.02, 11.991], [5.043, 5.432, 10.178], [2.613, 5.651, 11.758], [0.637, 4.11, 11.288], [0.407, 1.832, 6.531], [3.043, 1.366, 8.249], [9.001, 9.326, 8.38], [4.945, 4.82, 6.15], [0.233, 7.231, 5.481], [0.141, 1.758, 12.614], [9.237, 6.753, 5.92], [1.275, 6.109, 9.561], [8.638, 3.799, 6.205], [2.546, 6.866, 8.905], [3.883, 5.871, 6.725], [1.753, 7.31, 6.007], [1.422, 6.94, 15.413], [7.451, 4.025, 11.873], [2.555, 0.279, 15.6], [9.83, 2.774, 5.704], [2.514, 5.866, 5.83], [5.71, 3.415, 8.178], [4.581, 1.011, 13.248], [2.624, 5.299, 13.444], [7.04, 8.724, 6.004], [8.255, 2.818, 12.492], [8.166, 9.85, 17.985], [8.46, 1.379, 8.185], [5.249, 3.861, 9.716], [3.972, 0.802, 10.611], [4.424, 7.41, 6.75], [8.725, 6.67, 11.331], [5.634, 8.903, 5.199], [4.167, 6.438, 11.083], [0.313, 2.526, 11.203], [9.16, 6.843, 7.543], [8.917, 5.226, 5.492], [3.05, 1.81, 9.797], [8.237, 7.469, 9.977], [3.354, 1.25, 6.681], [6.888, 8.104, 7.525], [8.127, 7.292, 12.72], [7.098, 3.296, 5.908], [4.581, 2.198, 6.169], [8.854, 0.055, 7.335], [6.926, 4.92, 13.158], [5.267, 9.443, 11.723], [1.863, 7.658, 7.627], [6.989, -0.088, 13.75], [4.699, 8.531, 14.636], [5.8, 0.873, 14.314], [8.114, 7.74, 5.257], [9.646, 1.174, 23.43], [7.455, 1.367, 17.844], [8.67, 2.999, 17.778], [6.838, 1.171, 23.48], [9.647, 4.676, 23.427], [0.674, 4.606, 19.685], [1.908, 2.922, 21.668], [4.403, 8.172, 23.431], [8.514, 8.111, 19.822], [0.476, 1.203, 18.934], [1.851, 8.222, 18.242], [10.942, 9.921, 23.056], [0.729, 3.404, 17.43], [4.487, 2.666, 19.237], [4.398, 1.179, 23.426], [3.562, 4.583, 19.704], [8.275, 1.173, 21.957], [8.519, 1.255, 19.721], [4.439, 6.422, 21.471], [0.476, 8.356, 19.687], [9.653, 8.174, 23.43], [6.116, 3.157, 18.066], [8.655, 6.39, 17.781], [4.395, 4.676, 23.431], [6.836, 4.672, 23.481], [4.432, 2.929, 21.471], [7.484, 4.712, 17.83], [5.692, 6.423, 23.057], [9.725, 9.914, 19.31], [3.026, 4.674, 21.955], [9.963, 2.982, 19.326], [9.822, 6.478, 19.408], [4.567, 6.64, 19.455], [7.158, 2.923, 21.667], [10.944, 6.423, 23.052], [3.119, 2.727, 17.754], [10.36, 7.327, 15.336], [9.957, 10.1, 14.285], [0.789, 6.499, 18.065], [9.684, 2.922, 21.473], [2.034, 4.85, 18.216], [1.732, 1.262, 17.274], [8.274, 4.673, 21.956], [4.493, 9.876, 19.348], [9.686, 9.921, 21.473], [1.588, 4.673, 23.478], [5.249, 0.427, 15.802], [9.228, 9.494, 15.992], [1.587, 1.172, 23.484], [6.844, 8.174, 23.482], [7.161, 9.922, 21.664], [5.687, 2.923, 23.054], [8.556, 4.671, 19.786], [5.008, 8.813, 17.495], [7.162, 6.424, 21.67], [5.694, 9.921, 23.055], [1.911, 9.923, 21.668], [4.437, 9.92, 21.474], [10.744, 9.595, 17.421], [9.687, 6.424, 21.47], [3.396, 1.141, 19.923], [3.03, 8.174, 21.957], [3.024, 1.173, 21.957], [5.723, 0.87, 18.863], [6.131, 5.953, 18.569], [1.914, 6.425, 21.662], [9.402, 4.342, 15.114], [10.938, 2.922, 23.057], [2.876, 10.086, 17.954], [8.279, 8.173, 21.958], [1.594, 8.171, 23.48], [3.159, 8.239, 19.851], [1.348, 0.406, 13.772], [3.93, 4.675, 14.023], [3.99, 9.461, 16.001], [3.228, 6.513, 18.011], [8.389, 0.861, 16.083], [6.538, 2.278, 14.622], [5.728, 8.285, 19.752], [8.618, 1.404, 13.903], [5.806, 4.192, 14.671], [3.424, 7.519, 10.09], [7.083, 7.953, 18.031], [8.471, 6.353, 14.753], [0.586, 3.801, 15.428], [6.991, 5.296, 15.984], [6.2, 8.36, 13.115], [7.778, 8.143, 15.757], [1.431, 4.217, 13.762], [2.289, 8.095, 16.164], [2.102, 6.741, 13.959], [0.721, 1.901, 15.456], [8.313, 5.136, 11.033], [1.66, 5.386, 16.077]]}, "run_times": ["melt and quench of 2 cells with the learned potential PET-MAD, 64 runs (166 atoms): 2,061 to 5,567 s each on 4 vCPUs (AMD EPYC, Intel Xeon).", "r²SCAN relaxation in VASP, 128 runs (166 atoms): 935 to 7,889 s each on 16 vCPUs (AMD EPYC, Intel Xeon).", "HSE06 single point in VASP, 4 runs (166 atoms): 1,552 to 1,945 s each on 16 vCPUs (AMD EPYC)."]}